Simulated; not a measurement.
{"formula": "WNi4", "space_group": "I4/m", "property": "vacancy", "of": {"defect": "Ni vacancy", "charge": 0}, "method": {"name": "r²SCAN supercell, relaxed in a fixed cell", "program": "dft", "known_error": "In 25 pure metals the vacancy's energy was 0.3 eV from the measured one on average and up to 1.1 eV off; no alloy or metallic compound was checked, and of magnetic compounds only two oxides, whose O vacancies were 0.3 and 0.9 eV too high."}, "notes": ["It is in a supercell of 75 atoms that repeats every 10.4 Å.", "In the compound the chemical potential of Ni is at most its element's, and wherever it is lower, the vacancy costs less by as much.", "The values leave out spin–orbit coupling."], "structure": {"cell": {"a": 5.685, "c": 3.514}, "sites": [["W", "2a", 0, 0, 0], ["Ni", "8h", 0.1989, 0.4006, 0]], "relaxed_in": "r²SCAN", "starting_structure": "a measured one from the Crystallography Open Database"}, "values": {"formation_energy_with_its_atom_put_in_its_element_eV": 1.87, "the_same_with_no_atom_moved_eV": 1.96, "element_as": "ferromagnetic fcc Ni (space group Fm-3m)", "change_of_net_moment_muB": 0.0}, "ground_state": {"method": "r²SCAN", "program": "dft", "energy_above_hull_meV_per_atom": 0, "magnetic_order": "none"}, "notes_on_the_results": {"notes": ["Relaxing moves the nearest atoms: 9 Ni by 0.03 Å inwards on average; 3 W by 0.04 Å inwards.", "A learned potential (PET-OMat) gave DFT its first guess, and found no other low minimum by pushing the atoms around this vacancy."]}, "run_times": {"this_property": ["The learned potential PET-OMat, relaxations of a supercell with a vacancy (74 atoms, 1 defect position): 24 s on 16 vCPUs (AMD EPYC).", "r²SCAN relaxation in a fixed cell, 2 runs (3×3×3 k-mesh): 1.8 min (74 atoms, 3 steps) and 2.1 min (75 atoms, 4 steps) on 16 vCPUs (AMD EPYC).", "r²SCAN single point, 5 runs: from 23 s (5 atoms, 2,880 k-points) to 5.8 min (74 atoms, 192 k-points) on 16 vCPUs (AMD EPYC), summing to 13 min.", "r²SCAN single point (5 atoms, 405 k-points): 6 s on 4 vCPUs (AMD EPYC).", "Together these used 4.7 vCPU-hours.", "Its runs, timed or not, include those on the perfect crystal, but not any shared ones behind its element's energy."]}}